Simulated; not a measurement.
{"formula": "C12H18N8O2", "space_group": "P-1", "property": "effective masses", "method": {"name": "r²SCAN+rVV10 without spin–orbit coupling or phonons, as the bare bands' conductivity masses, averaged over each edge's carriers at 300 K", "program": "The DFT code and BoltzTraP2 26.3.1"}, "notes": ["A carrier's mass is the harmonic mean over directions.", "The distance to the next band is the least at one k-point, among the states within 0.1 eV of the edge.", "Coordinates of k are in the reciprocal axes of the conventional cell.", "The remaining notes are on the crystal's structure and ground state.", "In a crystal of molecules, the gap in r²SCAN+rVV10 was typically 35 to 45% narrower than by G₀W₀ in our tests."], "values": {"electron_mass_mₑ": 5.9, "electron_masses_by_direction_mₑ": {"at 12° from a": 3.2, "at 10° from the normal to the ab plane": 5.9, "at 25° from the normal to the ac plane": 37}, "electron_density_of_states_mass_mₑ": 7.7, "effective_density_of_conduction_states_at_300_K_per_cm3": 5.3e+20, "conduction_bottom_at": "zone-boundary point k = (0, 0.5, −0.5)", "distance_to_the_next_conduction_band_eV": 0.0, "hole_mass_mₑ": 8.1, "hole_masses_by_direction_mₑ": {"at 14° from [11−1]": 4.8, "at 25° from [011]": 9.4, "at 12° from [101]": 18}, "hole_density_of_states_mass_mₑ": 9.5, "effective_density_of_valence_states_at_300_K_per_cm3": 7.3e+20, "valence_top_at": "near k = (−0.3, 0.17, 0.43)", "distance_to_the_next_valence_band_eV": 0.1}, "structure": {"cell": {"a": 7.532, "b": 7.278, "c": 7.849, "alpha": 97.68, "beta": 108.3, "gamma": 113.17}, "sites": [["C", "2i", 0.0312, 0.3854, 0.2579], ["C", "2i", 0.0492, 0.302, 0.0902], ["C", "2i", 0.0733, 0.0738, 0.5989], ["C", "2i", 0.1185, 0.7848, 0.0848], ["C", "2i", 0.2453, 0.3184, 0.1053], ["C", "2i", 0.3033, 0.1257, 0.6532], ["H", "2i", 0.0274, 1.0036, 0.7031], ["H", "2i", 0.0587, 0.2182, 0.6155], ["H", "2i", 0.1666, 0.5702, 0.6327], ["H", "2i", 0.2826, 0.6847, 0.8732], ["H", "2i", 0.3275, 0.3242, 0.4814], ["H", "2i", 0.3251, -0.0138, 0.6516], ["H", "2i", 0.3492, 0.1096, 0.4034], ["H", "2i", 0.3986, 0.2361, 0.7934], ["H", "2i", 0.4495, 0.6923, 0.4185], ["O", "2i", 0.1899, 0.4682, 0.4141], ["N", "2i", 0.1535, 0.6267, 0.7521], ["N", "2i", 0.2596, 0.8553, 0.2311], ["N", "2i", 0.3885, 0.2238, 0.522], ["N", "2i", 0.4107, 0.3331, 0.1253]], "relaxed_in": "r²SCAN+rVV10", "starting_structure": "a measured one from the Crystallography Open Database"}, "ground_state": {"method": "r²SCAN+rVV10", "program": "dft", "energy_above_hull_meV_per_atom": 170, "magnetic_order": "none"}, "notes_on_the_results": {"on_the_method": {"known_error": "We have no test on crystals of molecules or on bands as narrow as its electrons' and holes', whose masses depend strongly on the functional, and whose real carriers often hop as small polarons."}}, "run_times": {"this_property": ["r²SCAN+rVV10 single point with band energies, 6 runs (40 atoms, 36 k-points): from 5 s (bands at 1 k-point) to 24 s (bands at 320 k-points) on 16 vCPUs (AMD EPYC), summing to 86 s.", "BoltzTraP2, band interpolation and Boltzmann transport (40 atoms, 6 bands, 394 irreducible k-points): 7 s on 4 vCPUs (AMD EPYC).", "Together these used 23 vCPU-minutes."]}}